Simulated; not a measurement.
{"formula": "ZnTi(BO3)2", "space_group": "P2_1/c", "property": "lattice thermal conductivity", "of": {"temperature_K": 300}, "method": {"name": "the phonons' Boltzmann equation with three-phonon, four-phonon and isotope scattering, and wave-like tunnelling between branches, on forces from r²SCAN", "program": "The DFT code, phono3py 4.13 and FourPhonon 1.3, with our own scripts for the force constants", "known_error": "In our test of r²SCAN near 300 K on 44 crystals that are bonded in three dimensions, it lay typically 13% above single crystals' measured values and 50% above polycrystals', and one in ten was off by a factor of 2."}, "notes": ["The crystal is taken as perfectly ordered, and any mixing of its elements on one kind of site, as in a solid solution, would usually lower the conductivity, and greatly if their masses differ widely.", "The conductivity is a mean over directions, for the perfect lattice as it is at 0 K, whether or not that survives to this temperature.", "The force constants were fitted to the forces in 70 randomly displaced supercells, with Born charges found by perturbation theory with r²SCAN.", "The strongest bonds set the cubic forces' share, which says little of a loosely held atom.", "The carriers' medians are weighted by the heat that each mode carries, and that of the free path needn't be the product of the other two. These medians follow whichever modes still carry the heat, so more scattering can raise them.", "Branches are counted from the lowest at each wavevector.", "The phonons' mesh has 315 wavevectors, and a listed mode's share of the heat is that of all its equivalent wavevectors together. The modes nearest Γ also stand for the longer waves that the mesh misses, so their shares, and those of the lowest frequencies, depend on the mesh.", "Tunnelling between branches is in the conductivity, and is left out of the shares of the heat and of the medians.", "An element's sites are numbered in the order in which the structure lists them.", "Wavevectors q are in the reciprocal axes of the conventional cell.", "The remaining notes are on the crystal's structure and ground state.", "In a wide-gap oxide of Ti, V, Nb, Ta, Mo or W, the gap in r²SCAN is typically 0 to 15% below the measured edge of absorption, by our tests."], "structure": {"cell": {"a": 4.433, "b": 5.65, "c": 8.614, "beta": 119.54}, "sites": [["Zn", "2a", 0, 0, 0], ["Ti", "2d", 0.5, 0, 0.5], ["B", "4e", 0.2483, 0.1294, 0.7472], ["O", "4e", 0.0642, 0.6735, 0.904], ["O", "4e", 0.2742, 0.1959, 0.9081], ["O", "4e", 0.4766, 0.5385, 0.7628]], "relaxed_in": "r²SCAN", "starting_structure": "a calculated one from the Open Quantum Materials Database"}, "values": {"conductivity_W_per_m_K": 3.4, "conductivity_by_axis_W_per_m_K": {"a": 3.3, "b": 3.3, "c": 3.7}, "principal_conductivities_W_per_m_K": [3.2, 3.3, 3.7], "isotopically_pure_conductivity_W_per_m_K": 3.5, "conductivity_in_100_nm_grains_W_per_m_K": 2.8, "conductivity_by_axis_within_one_100_nm_grain_W_per_m_K": {"a": 2.9, "b": 2.6, "c": 3.0}, "frequency_below_which_heat_is_carried_in_100_nm_grains_cm-1": {"50%": 111, "90%": 357}, "percent_of_heat_by_the_lowest_three_branches_in_100_nm_grains": 51, "lattice_thermal_diffusivity_mm2_per_s": 1.2, "isochoric_heat_capacity_MJ_per_m3_K": 2.78, "heat_carriers": {"median_free_path_nm": 11, "median_speed_km_per_s": 3.6, "median_lifetime_ps": 2.9, "percent_of_heat_capacity_that_carries_half_the_heat": 0.78}, "frequency_below_which_heat_is_carried_cm-1": {"50%": 81, "90%": 322}, "percent_of_heat_by_frequency_cm-1": {"0 to 50": 24, "50 to 100": 31, "100 to 150": 17, "150 to 200": 8, "200 to 250": 5, "250 to 300": 4, "300 to 350": 4, "350 to 400": 2, "400 to 450": 1, "450 to 500": 2, "over 500": 3}, "percent_of_heat_by_branch": {"1": 21, "2": 21, "3": 19, "4": 5, "5": 5, "6": 2, "7 to 60": 28}, "modes_that_carry_the_most_heat": [{"branch": 1, "at": "q = (0, 0, 1/5)", "equivalent_wavevectors": 2, "frequency_cm-1": 37, "speed_km_per_s": 4.0, "lifetime_ps": 43, "percent_of_heat": 6.0}, {"branch": 2, "at": "q = (0, 1/7, 0)", "equivalent_wavevectors": 2, "frequency_cm-1": 36, "speed_km_per_s": 4.0, "lifetime_ps": 36, "percent_of_heat": 5.1}, {"branch": 3, "at": "q = (0, 1/7, 0)", "equivalent_wavevectors": 2, "frequency_cm-1": 61, "speed_km_per_s": 7.1, "lifetime_ps": 10, "percent_of_heat": 4.5}, {"branch": 3, "at": "q = (1/9, 0, −1/5)", "equivalent_wavevectors": 2, "frequency_cm-1": 81, "speed_km_per_s": 8.4, "lifetime_ps": 5.5, "percent_of_heat": 3.4}, {"branch": 2, "at": "q = (0, 1/7, 1/5)", "equivalent_wavevectors": 4, "frequency_cm-1": 57, "speed_km_per_s": 4.6, "lifetime_ps": 7.9, "percent_of_heat": 2.5}, {"branch": 3, "at": "q = (0, 0, 1/5)", "equivalent_wavevectors": 2, "frequency_cm-1": 72, "speed_km_per_s": 7.8, "lifetime_ps": 4.4, "percent_of_heat": 2.3}, {"branch": 2, "at": "q = (1/9, 0, −1/5)", "equivalent_wavevectors": 2, "frequency_cm-1": 43, "speed_km_per_s": 4.4, "lifetime_ps": 12, "percent_of_heat": 2.1}, {"branch": 1, "at": "q = (0, 1/7, 0)", "equivalent_wavevectors": 2, "frequency_cm-1": 32, "speed_km_per_s": 3.8, "lifetime_ps": 14, "percent_of_heat": 1.8}], "heat_capacity_weighted_anharmonic_linewidth_percent_of_frequency": 3.2, "cubic_forces_at_classical_thermal_displacements_percent_of_harmonic": 13, "four_phonon_percent_of_heat_carrying_phonons_scattering": 13, "tunnelling_percent_of_conductivity": 16}, "ground_state": {"method": "r²SCAN", "program": "dft", "energy_above_hull_meV_per_atom": 72, "magnetic_order": "none"}, "notes_on_the_results": {"notes": ["The direction of the lowest principal value lies 8° from the normal to b and c.", "The conductivity would be 16% higher without four-phonon scattering, and 1% higher in the relaxation-time approximation.", "Our own correction for the longest sound waves, which phono3py's mesh samples poorly, gives 15% of the conductivity.", "The grains' walls are taken to scatter every phonon. The conductivity in grains includes 0.55 W/(m K) of tunnelling, which was calculated again with the walls' scattering added to the modes' widths. The values by axis within one grain include tunnelling.", "Tunnelling isn't calculated again for the mean values without four-phonon scattering and with one isotope of each element, but is held at 0.55 W/(m K).", "By the fitted force constants, the lowest optical mode at Γ is 87 cm⁻¹, with 89% of its kinetic energy on Zn; and the lowest mode of the waves that double the cell, at q = (0, 0, 1/2), is 82 cm⁻¹, moving the atoms mostly along b, with 50% of its kinetic energy on Zn, 27% on O (11% on O1) and 18% on Ti. A mode can be low because its atoms are heavy, so these shares needn't show which atom is held most loosely.", "A separate calculation of its harmonic spectrum, by frozen waves, found no imaginary mode at its own wavevectors."]}, "run_times": {"this_property": ["Drawing of randomly displaced supercells: 2 s on 4 vCPUs (AMD EPYC).", "r²SCAN single point, 24 runs: from 10 s (60 atoms, 6 k-points) to 28 s (60 atoms, 2×2×2 k-mesh) on 4 vCPUs (Intel Xeon), summing to 8.1 min.", "r²SCAN single point, 50 runs: from 4 s (100 atoms, 4 k-points) to 27 s (100 atoms, 2×2×2 k-mesh) on 16 vCPUs, summing to 8.7 min.", "r²SCAN DFPT permittivity and Born charges with their ground state (20 atoms, 48 k-points, further k-points of its own for the field's response): 12 s on 16 vCPUs (Intel Xeon).", "phono3py and FourPhonon, phonon Boltzmann transport with three-phonon scattering and randomly sampled four-phonon processes, after a fit of force constants to given forces (20 atoms, 315 three-phonon q-points): 4.2 min on 16 vCPUs (Intel Xeon).", "Together these used 4.0 vCPU-hours."]}}